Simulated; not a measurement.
{"formula": "Cs3Bi2NpSe6", "space_group": "C2/m", "property": "altermagnetism and spin splitting", "method": {"name": "r²SCAN+rVV10", "program": "dft", "known_error": "Its classing of a given order agreed with a second analysis for all 137 antiferromagnets in our tests, so it is as sure as the calculated order and structure."}, "notes": ["These values belong to the calculated collinear order, which may well not be the real one, and another order would have others.", "The values leave out spin–orbit coupling.", "The remaining notes are on the crystal's structure and ground state.", "A partly filled 5f shell has several states in r²SCAN, and a calculation can end in one that is up to 0.1 eV per atom above the lowest, with another gap and another ranking of the magnetic orders.", "The moments on neptunium are the spins alone, without the orbital moment, which opposes the spin and is usually as large or larger. The real moments on neptunium, and their order, may be quite different, or they may vanish.", "r²SCAN puts the filled 5f levels of neptunium too high and the empty ones too low, so the real gap may be much wider than r²SCAN's.", "The ground state's band edges weren't searched for again with spin–orbit coupling, so its gap with that may be too wide. The ground state's two gaps alone don't show whether spin–orbit coupling has inverted the bands.", "With spin–orbit coupling a gap in r²SCAN+rVV10 is usually too narrow, unless the bands are inverted, so it needn't be nearer the real one than the gap without.", "r²SCAN+rVV10 can choose the wrong magnetic order, or give one to a crystal that really has none."], "structure": {"cell": {"a": 7.484, "b": 12.963, "c": 8.703, "beta": 106.65}, "sites": [["Cs", "2a", 0, 0, 0], ["Cs", "4g", 0, 0.3329, 0], ["Bi", "4h", 0, 0.1666, 0.5], ["Np", "2d", 0, 0.5, 0.5], ["Se", "4i", 0.2314, 0, 0.6932], ["Se", "8j", 0.2309, 0.3335, 0.6932]], "relaxed_in": "r²SCAN+rVV10", "starting_structure": "a calculated one from the Alexandria database"}, "values": {"is_altermagnet": false, "largest_spin_moment_within_a_sphere_μB": 3.75}, "ground_state": {"method": "r²SCAN+rVV10", "program": "dft", "energy_above_hull_meV_per_atom": 0, "magnetic_order": "antiferromagnetic"}, "notes_on_the_results": {"notes": ["In the calculated order, spins are opposed in 2/3 of the Np–Np pairs at 7.48 Å and in all at 8.70 Å. The real crystal's pattern can be another.", "It isn't an altermagnet, since a translation takes one spin's atoms to the other's, which makes the two spins' bands the same at every k-point. None of the orders that were searched is one."]}}